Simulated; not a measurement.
{"step": "Hf(NH3)CpCl2* → Hf(NH2)CpCl2* + H*", "abbreviations": {"Cp": "cyclopentadienyl, C5H5"}, "face": "HfN(100)", "about": "Part of a network of reactions for the thermal atomic layer deposition of HfN on itself. The slab was cut from the crystal at rev-vdW-DF2's lattice (a = 4.529 Å), and is 6.9 Å thick, with its lowest 50% of atoms held and Hf and N outermost. In rev-vdW-DF2 it had the lowest surface energy of 6 endings with the film's own formula, of 6 low-index faces that aren't polar, each in its smallest cell. In rev-vdW-DF2's tests of this slab with Cl, CO and an adatom, a finer k-mesh than the energies' moved an energy of adsorption by up to 0.02 eV (1.1%), a wider cell (where the site was the same) by 0.01 eV (0.6%), and more held layers by 0.07 eV (3.0%), where the percentages are of those energies' mean size. Its low work function can bring the program's warning of density in the vacuum, but 7.5 Å more vacuum moved the energies of NH₃, NH₂ and Br by at most 0.001 eV (0.1% of their binding). Vibrations are taken on a rigid slab, so by the reduced mass the stretch of a bond to one of its N, other than H's, can be a quarter or more too low.", "method": "Plane-wave PAW DFT in our DFT code. rev-vdW-DF2 made the structures and vibrations, from starts that learned potentials proposed, and r²SCAN+rVV10, optB88-vdW and RPBE are single points on those structures. optB88-vdW is close kin to rev-vdW-DF2, so their agreement shows little, and RPBE has no dispersion, so it binds large fragments too weakly. A star marks what is adsorbed. Each fragment is alone in its cell on a clean face, where a film that grows is crowded and rough. Energies are electronic, with no zero-point energy unless they say so. The slab is Hf40N40, with its lowest 40 atoms held, in a cell of 1.03 nm² by 25 Å, with a dipole correction. Its k-mesh is 2×2 shifted for structures and 3×3 for energies, which are extrapolated from a Gaussian smearing of 0.2 eV. Each energy had a search for lower electronic states. rev-vdW-DF2's also tested for a magnet, and the other methods have spin only where it found one. Wavenumbers are with the slab held still, so by the reduced mass the stretch of a bond to one of its atoms is too low, by up to about half where that atom is much the lighter. Reactants and products are each at their lowest found, and apart, from runs that aren't among those timed here. Atoms count as bonded within 1.22 times the sum of their covalent radii plus 0.1 Å, and hollows of different stacking aren't told apart.", "search": "The learned potential PET-MAD began 18 scans and 40 guesses with the bonds half made, and refined the lowest, which it also tried at 24 other places. Another learned potential climbed from 32 copies of the lowest tops. DFT tried 2 of the lowest paths, and a lower one may exist. Moves between sites and conformers are taken to be faster than the step. One calculator jumped between all these structures, which is the likely cause of any warning on its trajectory's energy.", "known_errors": ["Against 15 barriers of small molecules on Ru, Rh, Ir and NiAl, derived from measurements (three are those of functionals that match molecular beams, one of them RPBE), the mean absolute error was 0.41 eV (46% of the mean size) in rev-vdW-DF2, 0.50 (55%) in r²SCAN+rVV10, 0.35 (39%) in optB88-vdW and 0.16 (18%) in RPBE. On average rev-vdW-DF2 put the 7 from the gas 0.56 eV (77%) too low, the 5 splittings on the surface 0.29 eV (31%) too low and the 3 recombinations 0.28 eV (22%) too high. In rev-vdW-DF2, 29 differences between them of over 0.2 eV (0.87 on average) were 58% off, and 86% had the right sign. So rev-vdW-DF2 missed our pass mark (0.2 eV and 25%, with differences under 50% off and 85% right in sign). RPBE met it. Trends between faces are barely tested. No measured case had a halogen, a precursor or a large ligand, or was on Mo or a silicide.", "In all 26 whole reactions that were checked against tabulated enthalpies (of metal halides, carbonyls and RuO₄), all four methods put the way from the gaseous precursor to the film too far uphill, by a mean 1.6 to 1.9 eV a molecule (47% to 57% of the mean size). Their spread doesn't show this error, and how it's shared among the steps is unknown.", "A random 162 steps were searched again on PET-MAD alone, about three times as hard and from another seed. In rev-vdW-DF2 its top was over 0.1 eV lower (about 14% of a typical barrier) in 24, and that much higher in 11. Only 10 of the lower ones were converged saddles that lead to the products, and those were at most 0.5 eV lower.", "As a test of the program alone, VASP made r²SCAN+rVV10 single points on the same structures for 1099 steps of smaller fragments without spin. Its barriers differed from our DFT code's by a mean 0.004 eV (0.6% of their mean size), and by at most 0.03."], "outcome": "The top is a saddle that was converged on DFT's forces, with a negative curvature along its mode. DFT relaxations from its two sides gave the structures before and after it. Those could stop at 0.05 eV/Å, so either may be a shelf and no true minimum.", "top_above_the_reactants_eV": {"rev-vdW-DF2": 0.67, "r²SCAN+rVV10": 0.66, "optB88-vdW": 0.65, "RPBE": 0.57, "range": "0.10 eV, 16% of their mean size (0.02 eV without RPBE)"}, "reaction_energy_eV": {"r²SCAN+rVV10": -2.1, "optB88-vdW": -1.92, "RPBE": -1.84, "signs": "agree"}, "rates": {"about": "By transition-state theory, at kT/h over the highest in free energy of the top and the two sides, with no tunnelling, diffusion or count of equivalent paths. Where two fragments meet, a constant is per site, and is to be multiplied by both coverages. The adsorbate's atoms vibrate harmonically on a rigid slab, with imaginary modes and those under 50 cm⁻¹ raised to that, which understates the entropy of what is loosely bound.", "°C": [200, 300, 400], "forward": {"rev-vdW-DF2_zero_point_change_to_the_top_eV": -0.18, "rev-vdW-DF2_prefactor_over_the_top_at_300_°C_per_s": "7.4e+12", "log10_rate_constant_per_s": {"rev-vdW-DF2": [7.6, 8.5, 9.2], "r²SCAN+rVV10": [7.7, 8.7, 9.3], "optB88-vdW": [7.8, 8.7, 9.4], "RPBE": [8.6, 9.4, 10.0], "range": [1.0, 0.9, 0.8], "range_without_RPBE": [0.2, 0.2, 0.2]}}, "backward": {"rev-vdW-DF2_zero_point_change_to_the_top_eV": -0.02, "rev-vdW-DF2_prefactor_over_the_top_at_300_°C_per_s": "1.8e+13", "log10_rate_constant_per_s": {"rev-vdW-DF2": [-12.3, -7.8, -4.6], "r²SCAN+rVV10": [-15.9, -10.8, -7.2], "optB88-vdW": [-13.9, -9.1, -5.7], "RPBE": [-12.2, -7.7, -4.6], "range": [3.7, 3.1, 2.6], "range_without_RPBE": [3.6, 3.0, 2.6]}}}, "in_rev-vdW-DF2": {"apart": {"Hf(NH3)CpCl2*": "Hf to 4 Hf and 1 N; C to 1 Hf; Cl to 1 Hf (×2)", "Hf(NH2)CpCl2*": "Hf to 4 Hf and 1 N; C to 1 Hf; Cl to 1 Hf (×2); N to 1 Hf", "H*": "H to 1 Hf"}, "along_the_path": {"before": {"eV_against_the_top_on_the_structures_mesh": -0.46, "parting_N14–H17_Å": 1.03, "bonded": "Hf to 4 Hf and 1 N; C to 1 Hf; H to 1 Hf; Cl to 1 Hf (×2)"}, "top": {"eV_against_the_top_on_the_structures_mesh": 0.0, "parting_N14–H17_Å": 1.34, "bonded": "Hf to 4 Hf and 1 N; C to 1 Hf; H to 1 Hf; Cl to 1 Hf (×2)"}, "after": {"eV_against_the_top_on_the_structures_mesh": -1.59, "parting_N14–H17_Å": 2.37, "bonded": "Hf to 4 Hf and 1 N; C to 1 Hf; H to 1 Hf (×2); Cl to 1 Hf (×2)"}}, "at_the_top": {"bonds_to_the_slab_Å": {"Hf1–N(s)": [2.28], "Hf1–Hf(s)": [3.29, 3.31, 3.31, 3.38], "C10–Hf(s)": [2.7], "H11–Hf(s)": [2.29], "Cl12–Hf(s)": [2.59], "Cl13–Hf(s)": [2.59]}, "own_bonds_Å": {"Hf1–C2": 2.59, "Hf1–C4": 2.58, "C2–C4": 1.41, "Hf1–C6": 2.58, "C4–C6": 1.42, "Hf1–C8": 2.59, "C6–C8": 1.41, "Hf1–C10": 2.58, "C2–C10": 1.43, "C8–C10": 1.43, "Hf1–Cl12": 2.59, "Hf1–Cl13": 2.6, "Hf1–N14": 2.23, "Hf1–H17": 2.08, "N14–H17": 1.34}, "bader_charge_e": -0.64, "bader_charges_e": {"Hf1": 1.91, "C2": -0.13, "C4": -0.12, "C6": -0.12, "C8": -0.13, "C10": -0.31, "Cl12": -0.72, "Cl13": -0.72, "N14": -1.12}, "work_function_eV": {"clean": 2.87, "with_it": 3.06}, "d_band_centre_of_the_bonded_atoms_when_clean_eV": 1.44, "largest_move_of_a_slab_atom_Å": 0.14, "wavenumbers_cm-1": "1284i 44 61 65 79 115 135 139 146 177 192 195 205 227 227 232 253 257 357 420 579 580 588 604 782 784 823 828 853 885 953 979 1012 1043 1057 1126 1128 1231 1317 1359 1360 1419 1424 1496 2944 3134 3142 3150 3155 3397 3505", "structure_Å": "Hf1 0.00 0.00 2.36; C2 0.09 -2.41 3.30; H3 0.92 -3.03 3.00; C4 0.03 -1.55 4.42; H5 0.84 -1.36 5.12; C6 -1.24 -0.91 4.43; H7 -1.57 -0.16 5.14; C8 -1.97 -1.38 3.32; H9 -2.98 -1.08 3.04; C10 -1.15 -2.30 2.60; H11 -1.54 -3.06 1.92; Cl12 -2.06 1.57 2.51; Cl13 2.50 -0.70 2.51; N14 0.78 1.58 3.73; H15 1.74 1.61 4.09; H16 0.23 2.35 4.10; H17 0.93 1.86 2.42; Hf(s) 2.06 -1.04 -0.02; Hf(s) -1.04 -2.08 -0.09; Hf(s) 1.02 2.04 -0.01; Hf(s) -2.06 1.02 -0.02; N(s) -0.02 -0.04 0.08"}}, "run_times": ["a search for a fragment's poses with the learned potential PET-MAD (97 atoms): 503 s on 16 vCPUs (Intel Xeon).", "a search for a step's saddles with the learned potential PET-MAD (97 atoms): 1,058 s on 16 vCPUs (AMD EPYC).", "rev-vdW-DF2 search for a saddle and its ends in our DFT code, with the learned potential PET-MAD choosing the steps (97 atoms): 1,120 s on 16 vCPUs (Intel Xeon).", "rev-vdW-DF2 relaxation of a slab in our DFT code (80 atoms): 41 s on 16 vCPUs (AMD EPYC).", "rev-vdW-DF2 single point on a slab in our DFT code, with a search for lower electronic states, 3 runs (80 to 97 atoms): 50 to 641 s each on 16 vCPUs (AMD EPYC, Intel Xeon).", "r²SCAN+rVV10 single point on a slab in our DFT code, with a search for lower electronic states, 2 runs (80 to 97 atoms): 185 to 843 s each on 16 vCPUs (AMD EPYC).", "optB88-vdW single point on a slab in our DFT code, with a search for lower electronic states, 2 runs (80 to 97 atoms): 68 to 92 s each on 16 vCPUs (AMD EPYC).", "RPBE single point on a slab in our DFT code, with a search for lower electronic states, 2 runs (80 to 97 atoms): 60 to 135 s each on 16 vCPUs (AMD EPYC, Intel Xeon).", "searches for saddles and their ends with a learned potential, and not DFT (97 atoms): 28 s on one shared H100.", "rev-vdW-DF2 force constants of an adsorbate by finite differences in our DFT code, 3 runs (97 atoms): 755 to 2,675 s each on 16 vCPUs (AMD EPYC, Intel Xeon)."]}